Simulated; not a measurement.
{"formula": "YCuTe2", "space_group": "P-42_1m", "property": "relaxed structure and formation energy", "method": {"name": "r²SCAN+rVV10", "program": "dft"}, "notes": ["A learned potential took the relaxation's first steps, and DFT finished it. No distortion of lower symmetry was looked for, except any that an order of spins or orbitals brings, so the crystal may be unstable against one.", "The values with spin–orbit coupling rest on a further run, with no atom moved. All the others leave it out.", "The hull is built from a list of measured and predicted phases of these elements, in the same method. Most of those were relaxed by a learned potential and then loosely by DFT, which in a few left the potential's cell as it was.", "In our tests the cohesive energies of 22 transition metals missed by 0.4 eV per atom on average, and a compound carries its elements' errors in proportion.", "The formation energy is relative to hcp Y (ferromagnetic in r²SCAN+rVV10, unlike the real metal; the moments lower that metal by about 40 meV per Y atom), fcc Cu and trigonal Te.", "r²SCAN+rVV10 puts Cu's and Ag's filled d levels too high, so such a compound's gap is typically 0.6 to 1.1 eV too narrow, and can close.", "With spin–orbit coupling a gap in r²SCAN+rVV10 is usually too narrow, so it needn't be nearer the real one than the gap without."], "structure": {"cell": {"a": 6.889, "c": 4.729}, "sites": [["Y", "2c", 0, 0.5, 0.2253], ["Cu", "2a", 0, 0, 0], ["Te", "4e", 0.1996, 0.6996, 0.7391]], "relaxed_in": "r²SCAN+rVV10", "before_relaxation": {"source": "a calculated one from the Alexandria database", "space_group": "P-42_1m", "cell": {"a": 6.89, "c": 4.826}, "sites": [["Y", "2c", 0, 0.5, 0.213], ["Cu", "2a", 0, 0, 0], ["Te", "4e", 0.1988, 0.6988, 0.7323]]}}, "values": {"formation_energy_eV_per_atom": -0.967, "energy_above_hull_meV_per_atom": 110, "cohesive_energy_eV_per_atom": 4.34, "band_gap_eV": 0.98, "gap_is_direct": false, "least_direct_gap_eV": 1.0, "density_g_per_cm3": 6.03, "volume_Å3_per_atom": 28.05, "magnetic_order": "none", "formation_energy_with_spin_orbit_eV_per_atom": -0.959, "band_gap_with_spin_orbit_eV": 0.75, "least_direct_gap_with_spin_orbit_eV": 0.77, "dimensions_of_bonding": 3, "is_polar": false, "nearest_neighbours_Å": {"Cu–Te": 2.77, "Y–Te": 2.93}, "neighbours": {"Y": "6 Te (2 at 2.93, 2 at 3.01 and 2 at 3.11 Å) [YTe₆ octahedron, angles 77 to 101°]", "Cu": "4 Te at 2.77 Å [CuTe₄ tetrahedron, angles 101 to 127°]", "Te": "2 Cu at 2.77 Å and 3 Y (1 at 2.93, 1 at 3.01 and 1 at 3.11 Å)"}, "shortest_distances_of_other_pairs_Å": {"Y–Cu": 3.61}, "lowest_mixture_of_other_formulas": [{"formula": "Y2Te3", "space_group": "Fddd", "share_of_atoms": 0.625, "formation_energy_eV_per_atom": -1.685, "structure_is_from": "the Materials Project"}, {"formula": "Cu7Te4", "space_group": "P-3m1", "share_of_atoms": 0.344, "formation_energy_eV_per_atom": -0.071, "structure_is_from": "OQMD"}, {"formula": "Cu", "share_of_atoms": 0.031}], "energy_above_that_mixture_meV_per_atom": 110}, "measured": ["Measured on YCuTe2 (low-temperature trigonal, P-3m1): band gap 0.6 eV (ceramic)."], "notes_on_the_results": {"notes": ["Through its 6 Te, Y shares edges with 2 Y and 4 Cu, and corners with 8 Y (Y–Te–Y 127 to 132°) and 4 Cu. Through its 4 Te, Cu shares edges with 4 Y, and corners with 4 Y and 4 Cu (Cu–Te–Cu 123°).", "Another structure of this formula, one from the Materials Project in space group P2/m, lies 88 meV per atom below the crystal. That structure has a formation energy of −1.055 eV per atom and 27.5 Å³ per atom, and is listed with 8 atoms in its primitive cell. On its own mesh of k-points, that structure's gap is 0.5 eV in r²SCAN+rVV10 (a full calculation, which looks between those k-points, may find it up to 1 eV narrower, or closed).", "No moments survive from a start with parallel spins.", "The band gap is indirect, from Γ to a point near k = (0, 0, 0.05). At their nearest, the two edges' k-points lie 0.06 Å⁻¹ apart. The least direct gap lies at Γ. Here k is in the reciprocal axes of the conventional cell."], "on_the_method": {"known_error": "On compounds with a large volume per atom in our tests, it missed measured formation enthalpies by 0.06 eV per atom and volumes by 1.7% on average. Its competing phases and elements may have used any of our builds. Put on one zero, their energies agreed within 0.13 meV per atom in nine of ten, but about one magnetic run in fifty ended in another state."}}, "run_times": {"relaxation_and_ground_state": ["The learned potential PET-MAD, first guess at the structure, which DFT may not use (8 atoms): 12 s on 4 vCPUs (Intel Xeon).", "r²SCAN+rVV10 single point, 4 runs (8 atoms): from 9 s (48 k-points) to 21 s (160 k-points) on 4 vCPUs (Intel Xeon), summing to 60 s.", "r²SCAN+rVV10 relaxation (8 atoms, 72 k-points, 6 steps): 21 s on 4 vCPUs (Intel Xeon).", "r²SCAN+rVV10 single point with band energies (8 atoms, 160 k-points, bands at 77 k-points): 7 s on 16 vCPUs (AMD EPYC).", "r²SCAN+rVV10 single point with band energies, 2 runs (8 atoms, 160 k-points): 10 s (bands at 3 k-points) and 26 s (bands at 6 k-points) on 4 vCPUs (Intel Xeon).", "r²SCAN+rVV10+SOC single point with band energies, 2 runs (8 atoms, 48 k-points): 12 s (bands at 10 k-points) and 17 s (with a search for the band edges over many further k-points) on 16 vCPUs (Intel Xeon).", "Together these used 18 vCPU-minutes."]}}